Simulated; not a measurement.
{"formula": "Ag2Ga2SeS3", "space_group": "C2", "property": "Seebeck coefficient against doping and temperature", "of": {"carriers": "holes"}, "method": {"name": "Boltzmann equation at a constant relaxation time, on HSE06's bands with spin–orbit coupling, as our own script fitted them to its levels and r²SCAN's", "program": "The DFT code and BoltzTraP2 26.3.1"}, "notes": ["BoltzTraP2 interpolated the bands from 296 k-points that symmetry leaves distinct, and misses further points near the edges by about 1 meV.", "Each mass is that of one parabolic band with as many holes and the same conductivity or Seebeck coefficient.", "The values without an axis are for grains of all orientations side by side. In so low a symmetry the axes are the conductivity's principal ones, which are found anew at each doping and temperature.", "While one sign of carrier conducts, the coefficient depends on how the relaxation time changes with energy, and not on its length. The second set of values has scattering in proportion to the density of states, which in doped crystals missed measurements by more, nearly always falling short, and sometimes had the wrong sign.", "Doping only moves the Fermi level in the static crystal's bands, which is crude at 10²¹ per cm³. Phonon drag and polarons are left out, and whether the crystal can be so doped or so heated isn't calculated.", "The remaining notes are on the crystal's structure and ground state.", "r²SCAN puts Cu's and Ag's filled d levels too high, so such a compound's gap is typically 0.6 to 1.1 eV too narrow, and can close."], "caution": "Some of these results are doubtful; see the notes after them.", "structure": {"cell": {"a": 11.988, "b": 5.763, "c": 5.877, "beta": 118.54}, "sites": [["Ag", "4c", 0.135, 0, 0.871], ["Ga", "4c", 0.126, 0.4825, 0.3803], ["Se", "2a", 0, 0.7101, 0], ["S", "2b", 0, 0.2732, 0.5], ["S", "4c", 0.249, 0.2322, 0.2919]], "relaxed_in": "r²SCAN", "starting_structure": "a calculated one from the Materials Project"}, "values": {"net_doping_per_cm3": [1e+18, 1e+19, 1e+20, 1e+21], "seebeck_coefficient_microvolt_per_K": {"300 K": [503, 312, 163, 82], "600 K": [666, 469, 284, 137], "900 K": [743, 545, 351, 173]}, "seebeck_coefficient_with_scattering_by_density_of_states_microvolt_per_K": {"300 K": [397, 205, 57, 2], "600 K": [531, 335, 152, 33], "900 K": [619, 421, 229, 76]}, "seebeck_coefficient_by_axis_microvolt_per_K": {"best conducting": {"300 K": [485, 295, 149, 64], "600 K": [641, 444, 260, 118], "900 K": [721, 523, 329, 158]}, "second": {"300 K": [531, 339, 180, 82], "600 K": [682, 485, 296, 140], "900 K": [753, 555, 360, 179]}, "third": {"300 K": [518, 326, 176, 110], "600 K": [699, 502, 316, 160], "900 K": [769, 571, 375, 188]}}, "conductivity_over_relaxation_time_1e18_per_ohm_m_s": {"300 K": [0.036, 0.35, 3.0, 21], "600 K": [0.024, 0.24, 2.3, 18], "900 K": [0.018, 0.18, 1.7, 14]}, "conductivity_over_relaxation_time_by_axis_1e18_per_ohm_m_s": {"best conducting": {"300 K": [0.061, 0.59, 4.7, 26], "600 K": [0.035, 0.35, 3.2, 21], "900 K": [0.023, 0.23, 2.2, 17]}, "second": {"300 K": [0.027, 0.27, 2.6, 21], "600 K": [0.022, 0.22, 2.1, 17], "900 K": [0.017, 0.17, 1.7, 14]}, "third": {"300 K": [0.019, 0.19, 1.7, 15], "600 K": [0.016, 0.16, 1.5, 14], "900 K": [0.014, 0.13, 1.3, 12]}}, "fermi_level_below_the_valence_band_top_eV": {"300 K": [-0.08, -0.02, 0.06, 0.19], "600 K": [-0.25, -0.13, 0.0, 0.15], "900 K": [-0.45, -0.28, -0.09, 0.11]}, "conductivity_mass_in_electron_masses": {"300 K": [0.78, 0.8, 0.93, 1.4], "600 K": [1.2, 1.2, 1.2, 1.6], "900 K": [1.6, 1.6, 1.6, 1.9]}, "seebeck_mass_in_electron_masses": {"300 K": [1.1, 1.1, 1.5, 2.8], "600 K": [1.9, 1.9, 2.1, 2.7], "900 K": [2.3, 2.3, 2.4, 2.5]}, "highest_power_factor_over_relaxation_time_1e10_W_per_m_K2_s": {"300 K": 14, "600 K": 33, "900 K": 44}, "doping_at_that_power_factor_per_cm3": {"300 K": 1e+21, "600 K": 9e+20, "900 K": 1e+21}, "seebeck_coefficient_at_that_power_factor_microvolt_per_K": {"300 K": 82, "600 K": 141, "900 K": 173}, "with_a_coefficient_of_at_least_100_microvolt_per_K": {"highest_power_factor_over_relaxation_time_1e10_W_per_m_K2_s": {"300 K": 12}, "doping_at_that_power_factor_per_cm3": {"300 K": 5e+20}, "seebeck_coefficient_at_that_power_factor_microvolt_per_K": {"300 K": 101}}, "gap_of_these_bands_eV": 2.02}, "ground_state": {"method": "r²SCAN", "program": "dft", "energy_above_hull_meV_per_atom": 3, "magnetic_order": "none"}, "notes_on_the_results": {"notes": ["The bands are r²SCAN's, corrected by a fit to HSE06's own levels at 42 k-points. Near the edges the fit misses a point that is left out of it by about 3 meV, on average.", "The bands have a gap of 2.02 eV, against a gap of 1.38 eV in r²SCAN with spin–orbit coupling.", "Within 0.3 eV of their top, the valence bands have maxima at Γ (one valley) and at Γ (one valley, 0.22 eV lower).", "The highest power factor is sought among the dopings of 10¹⁷ to 10²¹ per cm³ that give the coefficient the carriers' own sign, and leave the Fermi level within 0.5 eV of the gap. At 300 and 900 K it is still rising at one of those limits. At 300 K its coefficient is under 100 μV/K in size, so the carriers' own conduction of heat would leave a poor thermoelectric."], "on_the_method": {"known_error": "In our only tests with gaps over 1 eV in r²SCAN, on three oxides and TiCoSb, whose gaps reach 2.2 eV, it fell short of all 14 measured coefficients, typically by a third."}}, "run_times": {"this_property": ["r²SCAN+SOC single point with band energies, 7 runs (8 atoms, 60 k-points): from 11 s (bands at 10 k-points) to 34 s (bands at 95 k-points) on 16 vCPUs (AMD EPYC), summing to 2.5 min.", "Gaussian-process model of a hybrid's correction to the bands, 3 runs: 2 s each on 4 vCPUs (AMD EPYC), summing to 6 s.", "HSE06+SOC single point with band energies, 2 runs (8 atoms, 3×3×3 k-mesh, light settings): 2.2 min (bands at 14 k-points) and 3.0 min (bands at 18 k-points) on 16 vCPUs (AMD EPYC).", "BoltzTraP2, band interpolation and Boltzmann transport (8 atoms, 10 bands, 296 irreducible k-points): 8 s on 4 vCPUs (AMD EPYC).", "BoltzTraP2, band interpolation and search for valleys (8 atoms, 10 bands, 296 irreducible k-points): 5 s on 4 vCPUs (AMD EPYC).", "Together these used 2.1 vCPU-hours."]}}